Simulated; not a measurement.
{"series": "Rh(cyclo[CCHCHCHCH])(CO)2*, on the clean faces of conductors", "what_changes": "the face", "about": "These values are gathered from the members' own records, and the series may have further members that aren't given here. A pair of members is compared in the methods that have both. The methods disagree on it if two put it in opposite orders, each by more than any stated margin, and it's otherwise too close to tell if one is within that margin. Signs are counted likewise. A percentage is null where the mean size is within the margin. Agreement between methods doesn't show that they're right.", "quantities": [{"quantity": "the energy of Rh(solid) + 7 CH4(g) + 2 H2O(g) → Rh(cyclo[CCHCHCHCH])(CO)2* + 14 H2(g), in eV", "methods_and_checks": ["Plane-wave PAW DFT. rev-vdW-DF2 made the structures and vibrations, from starts that learned potentials proposed, and r²SCAN+rVV10, optB88-vdW and RPBE are single points on those structures. optB88-vdW is close kin to rev-vdW-DF2, so their agreement shows little, and RPBE has no dispersion, so it binds large fragments too weakly. A star marks what is adsorbed. Each fragment is alone in its cell on a clean face, where a film that grows is crowded and rough. Energies are electronic, with no zero-point energy unless they say so. Against 9 binding energies of H, O and small molecules on Ru, Rh and Ir, derived from measurements, the mean absolute error was 0.33 eV (29% of the mean size) in rev-vdW-DF2, 0.49 (43%) in r²SCAN+rVV10, 0.33 (29%) in optB88-vdW and 0.29 (25%) in RPBE. In rev-vdW-DF2, all of them were too strong. RPBE's error is mostly that of NH₃ and two alkanes, which it binds too weakly or not at all. In rev-vdW-DF2, 7 differences between them of over 0.2 eV (0.61 on average) were 25% off, and 100% had the right sign. So rev-vdW-DF2 missed our pass mark (0.2 eV and 25%, with differences under 50% off and 85% right in sign). Trends between faces are barely tested. No measured case had a halogen, a precursor or a large ligand, or was on Mo or a compound. In all 26 whole reactions that were checked against tabulated enthalpies (of metal halides, carbonyls and RuO₄), all four methods put the way from the gaseous precursor to the film too far uphill, by a mean 1.6 to 1.9 eV a molecule (47% to 57% of the mean size). Their spread doesn't show this error, and how it's shared among the steps is unknown."], "members": [{"member": "MnP-type RhSi(011)", "note": "It has a ring that lies on the slab, and holds its Rh by only one carbon, so it's well on the way to splitting.", "rev-vdW-DF2": 8.07, "r²SCAN+rVV10": 9.13, "optB88-vdW": 7.96, "RPBE": 10.21}, {"member": "Rh(100)", "note": "It has a ring that lies on the slab, and holds its Rh by only one carbon, so it's well on the way to splitting.", "rev-vdW-DF2": 5.98, "r²SCAN+rVV10": 6.68, "optB88-vdW": 5.91, "RPBE": 8.66}, {"member": "Rh(111)", "note": "It has a ligand that touches its Rh only by another atom than the usual C, which is 2.71 Å away. It has a ring that lies on the slab, and holds its Rh by only one carbon, so it's well on the way to splitting.", "rev-vdW-DF2": 6.62, "r²SCAN+rVV10": 7.31, "optB88-vdW": 6.6, "RPBE": 9.43}, {"member": "Rh(211)", "note": "It has a ring that lies on the slab, and holds its Rh by only one carbon, so it's well on the way to splitting.", "rev-vdW-DF2": 6.04, "r²SCAN+rVV10": 6.82, "optB88-vdW": 6.02, "RPBE": 8.74}, {"member": "RhAl(110)", "note": "It has a ring that lies on the slab, and holds its Rh by only one carbon, so it's well on the way to splitting.", "rev-vdW-DF2": 7.92, "r²SCAN+rVV10": 8.88, "optB88-vdW": 7.83, "RPBE": 10.35}], "agreement": {"margin": 0.05, "all methods but RPBE": {"on_each_member's_sign": {"agree": 5, "disagree": 0}, "on_each_pair's_order": {"agree": 10, "disagree": 0}}, "all methods": {"on_each_member's_sign": {"agree": 5, "disagree": 0}, "on_each_pair's_order": {"agree": 9, "disagree": 1}}, "r²SCAN+rVV10 against rev-vdW-DF2": {"on_each_member's_sign": {"agree": 5, "disagree": 0}, "on_each_pair's_order": {"agree": 10, "disagree": 0}, "mean_difference": 0.838, "mean_absolute_difference_as_percent_of_the_mean_size": 12.1, "mean_absolute_difference_in_changes_between_members_as_percent_of_their_mean_size": 16.5}, "optB88-vdW against rev-vdW-DF2": {"on_each_member's_sign": {"agree": 5, "disagree": 0}, "on_each_pair's_order": {"agree": 10, "disagree": 0}, "mean_difference": -0.062, "mean_absolute_difference_as_percent_of_the_mean_size": 0.9, "mean_absolute_difference_in_changes_between_members_as_percent_of_their_mean_size": 4.1}, "RPBE against rev-vdW-DF2": {"on_each_member's_sign": {"agree": 5, "disagree": 0}, "on_each_pair's_order": {"agree": 9, "disagree": 1}, "mean_difference": 2.55, "mean_absolute_difference_as_percent_of_the_mean_size": 36.8, "mean_absolute_difference_in_changes_between_members_as_percent_of_their_mean_size": 26.6}}}]}